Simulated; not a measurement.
{"material": "amorphous Ta₅₄Si₃₀Al₈La₈ oxide", "nominal_atomic_percent": {"Al": 2.51, "La": 2.51, "O": 68.65, "Si": 9.4, "Ta": 16.93}, "how_its_cells_were_made": "The learned potential PET-MAD-S 1.6 cooled 6 melts of about 100 atoms (starting temperature 3800 to 4500 K) at 85 to 99 K/ps, with its pressure corrected to DFT's, to 45% of their starting temperature, and then to 300 K in a few ps. VASP, in r²SCAN+rVV10 without spin, then relaxed each glass's atoms and volume at 0 K. Springs kept the hot anions from pairing. So fast a quench leaves more disorder than a real glass has, and the composition may really crystallise or unmix.", "cell": "Number 1 of 5. One cell's values scatter about the glass's.", "atoms_in_the_cell": {"Al": 3, "La": 2, "O": 70, "Si": 10, "Ta": 17}, "structure": {"method": "A learned potential's quench, last relaxed in r²SCAN+rVV10 by our DFT code.", "cubic_cell_side_angstrom": 11.249, "positions_angstrom": {"Al": [[6.39, 3.79, 3.33], [11.22, 0.31, 6.58], [6.51, 1.56, 11.24]], "La": [[3.63, 11.13, 1.33], [1.68, 9.4, 4.46]], "O": [[5.0, 4.2, 2.37], [5.75, 3.99, 4.98], [4.18, 7.59, 8.49], [2.1, 4.38, 4.12], [9.74, 0.96, 7.19], [3.94, 1.67, 5.1], [1.48, 2.99, 10.98], [2.73, 2.41, 8.74], [6.68, 8.35, 1.11], [1.52, 5.25, 9.48], [6.95, 7.78, 8.5], [3.91, 9.04, 0.24], [8.17, 0.78, 0.15], [5.31, 6.49, 10.51], [7.89, 8.96, 6.25], [10.52, 5.35, 1.83], [6.01, 10.89, 0.57], [4.12, 6.1, 4.51], [2.75, 10.79, 6.35], [11.02, 6.71, 10.82], [0.27, 0.68, 4.91], [2.11, 8.14, 6.47], [0.46, 2.75, 2.28], [2.03, 0.22, 10.75], [2.97, 2.49, 1.79], [4.33, 4.85, 8.71], [9.57, 4.03, 7.0], [8.34, 2.63, 9.24], [1.79, 0.16, 2.76], [4.63, 8.93, 6.24], [1.57, 8.93, 8.73], [11.06, 7.31, 5.78], [1.73, 2.51, 6.08], [4.92, 1.31, 7.28], [6.66, 7.85, 4.33], [6.96, 3.31, 0.07], [9.2, 8.17, 4.03], [4.13, 6.73, 1.96], [8.47, 10.04, 2.29], [8.59, 5.89, 0.23], [10.47, 0.51, 1.28], [10.58, 1.36, 10.15], [5.19, 1.79, 1.15], [1.72, 7.29, 3.37], [4.19, 9.59, 3.46], [7.21, 2.25, 6.44], [9.83, 8.97, 8.19], [7.2, 5.13, 9.1], [4.23, 10.52, 8.63], [0.91, 4.92, 6.42], [0.09, 9.85, 6.35], [6.47, 2.04, 3.56], [2.02, 4.9, 1.54], [5.68, 1.28, 9.75], [10.35, 4.66, 4.38], [6.86, 10.84, 8.06], [7.99, 4.31, 2.91], [8.55, 6.37, 5.79], [9.47, 3.02, 0.73], [9.71, 2.01, 3.43], [5.62, 5.95, 6.72], [4.05, 3.9, 11.16], [8.15, 9.54, 10.15], [9.86, 7.98, 1.51], [6.18, 11.05, 5.03], [10.89, 9.96, 3.17], [1.12, 0.75, 7.91], [3.52, 4.31, 6.33], [10.88, 6.48, 8.15], [10.16, 4.48, 9.74]], "Si": [[8.1, 7.78, 5.14], [10.0, 6.5, 0.83], [9.64, 9.02, 2.75], [11.18, 5.7, 9.56], [4.4, 3.17, 1.32], [1.64, 3.34, 1.37], [2.04, 4.06, 5.69], [5.47, 0.33, 8.51], [9.66, 1.46, 0.27], [4.76, 5.12, 5.63]], "Ta": [[0.02, 0.76, 3.04], [9.76, 3.77, 2.74], [3.0, 4.09, 9.64], [3.27, 9.0, 7.8], [5.83, 1.66, 5.23], [10.36, 5.56, 6.0], [8.27, 4.29, 10.45], [1.17, 1.39, 9.76], [4.99, 7.66, 0.65], [5.5, 9.32, 4.72], [7.99, 9.28, 8.19], [7.57, 9.98, 0.61], [5.74, 6.27, 8.6], [8.73, 2.47, 7.47], [0.27, 8.29, 7.42], [2.79, 5.88, 3.08], [3.0, 1.29, 6.79]]}}, "density": {"method": "The volume that VASP's r²SCAN+rVV10 gave after the learned potential's quench.", "known_error": "It was 4% from the measured density (root mean square) in 45 oxide glasses and dense films.", "g_per_cm3": 5.64}, "thermal_conductivity": {"method": "Calculated by the harmonic theory of Allen and Feldman, in r²SCAN+rVV10 without spin, by our plane-wave PAW DFT code. That relaxed the cell's atoms again at its volume, to 0.003 eV/Å, and found its force constants by perturbation theory, at 500 eV and Γ. They were interpolated to 4×4×4 wavevectors, with the long-ranged forces of the Born charges. A mode's diffusivity sums its couplings to the others by the heat flux, and we gave that sum's delta function a Gaussian's standard deviation of 1.2 meV, which is four spacings of the lower half of the modes. The modes have Bose–Einstein statistics, and the structure is frozen at every temperature. Anharmonicity, the long free paths of sound waves, any electrons' heat and a film's interfaces are left out.", "known_error": "It usually reads low, and it failed its check on films. For about 55 bulk oxide glasses at room temperature, it gave a median 0.8 of the measured value, and 0.65 to 1.1 for eight in ten. About a quarter of those were measured as diffusivities, which we multiplied by our own heat capacities. For 19 oxide and nitride films the median was 0.8 too, but that range was 0.5 to 1.6, and it predicted the changes between one laboratory's films no better than assuming none. In–Zn and In–Ga–Zn oxides read 0.45 to 0.75, and no oxide of Hf or Zr could be checked. Other temperatures are nearly unchecked, and the cold values can be much lower still, as Si₃N₄'s was at 100 K.", "at_300_k_w_per_m_k": 0.627, "along_x_y_and_z_at_300_k_w_per_m_k": [0.683, 0.603, 0.595], "by_temperature_w_per_m_k": {"100 K": 0.347, "150 K": 0.455, "200 K": 0.529, "250 K": 0.584, "300 K": 0.627, "400 K": 0.687, "500 K": 0.725, "600 K": 0.75}}, "dielectric_response": {"method": "Perturbation theory in r²SCAN+rVV10 by our DFT code, on a shifted 2×2×2 mesh, with the ions' part from the harmonic modes at Γ. One soft mode can dominate that part in a cell.", "known_error": "These weren't themselves checked against measurements. In 356 oxide cells both constants were a median 2% above those of a method in VASP, whose static constant erred by about 25% against measured oxides. That one was 1.6 to 1.8 times too high for five of nine films with much La or Zr, and only 0.4 to 0.6 of the four highest measured constants, those of Nb₂O₅, SrTa₂O₆, LaLuO₃ and a bismuth borate.", "electronic_dielectric_constant": 3.42, "static_dielectric_constant": 11.8, "mean_born_charges_e": {"Al": 3.22, "La": 4.41, "O": -2.14, "Si": 3.67, "Ta": 5.57}}, "notes_on_the_results": {"remarks": ["One melt gave no relaxation. The relaxation stalled."]}, "run_times": ["r²SCAN+rVV10 relaxation, perturbation theory with a field and Allen–Feldman sums in our DFT code (102 atoms): 577 s on 16 vCPUs (AMD EPYC)."]}